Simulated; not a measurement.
{"material": "amorphous Sc₀.₈Ho₀.₂O₁.₀₉N₀.₂₇ on monolayer WSe₂", "family": "amorphous insulators on monolayer channels", "design": {"channel": "WSe2", "host": "Sc", "guest": "Ho", "share": 0.2, "nitrogen": 0.2}, "what": "one periodic stack of amorphous Sc₀.₈Ho₀.₂O₁.₀₉N₀.₂₇ and monolayer WSe₂, with two interfaces", "formula": "Ho11Sc43W12H8N16O61Se24", "method": "A stack is periodic, with one perfect trigonal prismatic sheet of 12 formula units between the two faces of a film of the insulator. The film was melted and quenched alone by the learned potential PET-MAD, with every mass set to 25 u, and four hydrogens on each face, which extra anions balance (two H₂O in an oxide). Restraints kept it within 21 Å, the anions apart, and each hydrogen on an anion near its face. That potential, with D3's dispersion, laid the sheet on the film and set the stack's height. Then r²SCAN+rVV10 relaxed its atoms for up to about eight steps at Γ, and r²SCAN at one other k-point lined up the sheet and the film's middle by the potentials at their atoms. The insulator's edges are medians over 6 cells of the glass alone, which PET-MAD quenched and r²SCAN relaxed. They are from PBE0 with 1/ε∞ of exact exchange, in one snapshot of PET-MAD's zero-point and 300 K vibrations. The sheet is cut from the 2H crystal, as r²SCAN+rVV10 relaxes that. Its edges are the free sheet's in HSE06, each moved as spin–orbit coupling moves r²SCAN's. The code is our DFT code, but for the crystal, the spin–orbit shifts and the glass's ε∞, which are VASP's.", "check_against_measurements": {"summary": "This method failed its check, against 20 barriers for holes by photoemission on MoS₂ and WS₂ of one or more layers. A change of insulator was 1.31 eV off (root mean square), where 0.5 was allowed and predicting no change gives 1.28. The values were 1.0 eV off, and the worst, one each of TiO₂ and ZnO, 2.5 eV. Three changes of channel on silica were 0.95 eV off, against 0.57. Six conduction edges by internal photoemission were from 0.4 eV too low to 1.4 eV too high. These figures are from before hydrogen was tethered to the anions in the melt. The channel's gap, which the barrier for electrons subtracts, is unchecked, as are the density, the permittivity and the bonds.", "properties": {}}, "known_limit": "Where our DFT code holds a lanthanide's 4f shell in the core, it uses pslibrary's PAW files with an added f projector. That projector was set by agreement with VASP, so a repeat in VASP isn't wholly independent.", "caveats": ["The barriers rest on the dipoles of the film's faces, which the potential and the assumed amount of hydrogen set, and the standard errors leave that out. The potential feels no long-range field, and nothing keeps a film unpolarised. So a stack's barriers are for the film's middle, between faces whose own can differ by 2 eV. An insulator that is grown on a sheet may meet it quite differently, and its screening of the sheet's gap isn't included.", "A stack has a gap if r²SCAN gives it over 0.3 eV at its one k-point. The others are averaged in, and the mean is unsound if they are the majority.", "The learned potential treated Ho as Y. DFT has Ho with its 4f shell in the core, so the edges leave out any 4f levels.", "By our own rule, a cell is partly crystallised if its cations' strongest Bragg peak is over half a perfect crystal's. Glassy ones have 0.15 to 0.4 of it, and some lie between.", "The hybrid's gaps of these glasses can miss those of real films by about 2 eV either way. Silica's is 9.9 eV against a measured 8.9 (Afanas'ev and Stesmans, 2000).", "The quick quench leaves defects in some films, such as molecules of water, or silicon with under four anions."], "this_stack": {"electron_barrier_ev": 2.041, "hole_barrier_ev": 0.644, "r2scan_gap_at_one_k_point_ev": 1.304}, "mean_of_all_stacks": {"electron_barrier_ev": 2.282, "hole_barrier_ev": 0.401, "percent_with_a_gap": 100.0}, "partly_crystallised": false, "strongest_bragg_peak_of_the_cations": 0.165, "closest_pair_across_without_hydrogen": {"atoms": "Se–N", "angstrom": 3.02}, "hydrogens_on_no_anion": 0, "oxygens_with_two_or_more_hydrogens": 0, "quench_ps": 13.8, "structure_from_learned_potential": {"lattice_angstrom": [[11.424, 0.0, 0.0], [-5.712, 9.894, 0.0], [0.0, 0.0, 24.391]], "sites_fractional": [["W", 0.1571, 0.6936, 0.0692], ["Se", 0.824, 0.3615, 0.9996], ["Se", 0.8248, 0.3602, 0.1364], ["W", 0.3246, 0.0264, 0.0698], ["Se", 0.9916, 0.6938, 0.0005], ["Se", 0.9903, 0.6934, 0.1376], ["W", 0.1573, 0.1944, 0.0682], ["Se", 0.8248, 0.8588, 0.9999], ["Se", 0.8218, 0.8607, 0.1346], ["W", 0.324, 0.5269, 0.0679], ["Se", 0.9917, 0.1938, 0.9987], ["Se", 0.9876, 0.1925, 0.1347], ["W", 0.4913, 0.8606, 0.0683], ["Se", 0.1579, 0.5282, 0.9999], ["Se", 0.1556, 0.5238, 0.1359], ["W", 0.4915, 0.3604, 0.0689], ["Se", 0.1584, 0.0272, 0.0018], ["Se", 0.157, 0.0275, 0.1371], ["W", 0.6564, 0.6915, 0.0677], ["Se", 0.3247, 0.3604, 0.0004], ["Se", 0.3233, 0.3605, 0.136], ["W", 0.823, 0.0274, 0.0667], ["Se", 0.4908, 0.6931, 0.9997], ["Se", 0.4908, 0.6929, 0.1359], ["W", 0.6587, 0.1947, 0.0679], ["Se", 0.3234, 0.86, 0.001], ["Se", 0.3253, 0.8594, 0.1375], ["W", 0.8247, 0.5273, 0.0686], ["Se", 0.4896, 0.1919, 0.0012], ["Se", 0.4926, 0.1939, 0.1373], ["W", 0.9909, 0.8591, 0.0688], ["Se", 0.6571, 0.5251, 0.9999], ["Se", 0.6581, 0.5272, 0.1365], ["W", 0.99, 0.3602, 0.0672], ["Se", 0.6562, 0.0267, 0.9991], ["Se", 0.6585, 0.0289, 0.1351], ["N", 0.396, 0.2829, 0.5621], ["Ho", 0.5088, 0.4354, 0.8188], ["Sc", 0.0096, 0.2712, 0.347], ["O", 0.6083, 0.4644, 0.4791], ["Sc", 0.4462, 0.8175, 0.283], ["Sc", 0.4364, 0.4691, 0.506], ["Sc", 0.759, 0.6474, 0.441], ["Sc", 0.6495, 0.2316, 0.7832], ["Ho", 0.3169, 0.9755, 0.3652], ["Sc", 0.2094, 0.3397, 0.7513], ["O", 0.4602, 0.4761, 0.2591], ["O", 0.9919, 0.1811, 0.7367], ["O", 0.825, 0.0428, 0.3341], ["O", 0.2856, 0.6335, 0.2518], ["O", 0.1549, 0.9937, 0.5664], ["O", 0.0677, 0.0564, 0.4761], ["O", 0.9415, 0.6969, 0.7956], ["N", 0.5133, 0.4162, 0.3608], ["Sc", 0.0736, 0.2309, 0.4768], ["O", 0.5311, 0.6025, 0.6673], ["O", 0.6161, 0.6585, 0.8006], ["O", 0.2919, 0.6399, 0.6563], ["O", 0.9513, 0.0327, 0.6243], ["O", 0.2269, 0.4413, 0.3308], ["Ho", 0.1728, 0.834, 0.805], ["O", 0.3447, 0.2744, 0.7708], ["O", 0.6915, 0.2663, 0.4834], ["N", 0.8054, 0.8372, 0.4659], ["O", 0.2694, 0.6655, 0.4569], ["Sc", 0.1558, 0.1568, 0.6046], ["O", 0.7956, 0.733, 0.3602], ["N", 0.5492, 0.9288, 0.4448], ["O", 0.6454, 0.484, 0.6131], ["Sc", 0.644, 0.8362, 0.5008], ["Ho", 0.9269, 0.9742, 0.4018], ["Ho", 0.8214, 0.4272, 0.3159], ["Sc", 0.1412, 0.0882, 0.2962], ["N", 0.006, 0.4712, 0.4959], ["O", 0.1897, 0.9618, 0.8767], ["O", 0.8265, 0.4407, 0.5818], ["Sc", 0.9403, 0.1632, 0.8167], ["N", 0.854, 0.9576, 0.8065], ["Sc", 0.3341, 0.832, 0.5061], ["O", 0.7048, 0.2481, 0.3723], ["Sc", 0.2017, 0.5115, 0.508], ["Sc", 0.4663, 0.7137, 0.6145], ["O", 0.6969, 0.1786, 0.7081], ["N", 0.552, 0.7566, 0.3331], ["O", 0.495, 0.2725, 0.6757], ["Sc", 0.9755, 0.6097, 0.554], ["Sc", 0.7325, 0.8853, 0.2812], ["O", 0.497, 0.9882, 0.328], ["O", 0.4187, 0.7943, 0.7565], ["Sc", 0.5108, 0.9749, 0.715], ["O", 0.244, 0.3259, 0.6611], ["Sc", 0.146, 0.5839, 0.3115], ["O", 0.4075, 0.162, 0.4187], ["O", 0.8522, 0.2807, 0.8054], ["Sc", 0.8981, 0.4974, 0.8043], ["O", 0.326, 0.1281, 0.2973], ["Sc", 0.7048, 0.344, 0.656], ["O", 0.1893, 0.0619, 0.6672], ["Sc", 0.4484, 0.4032, 0.6369], ["Sc", 0.3095, 0.3563, 0.381], ["Ho", 0.9961, 0.9973, 0.7139], ["N", 0.2661, 0.3882, 0.4584], ["O", 0.0798, 0.9208, 0.3466], ["O", 0.4938, 0.8485, 0.5547], ["Ho", 0.1808, 0.8552, 0.6278], ["O", 0.9638, 0.3612, 0.2768], ["O", 0.2679, 0.748, 0.3528], ["Sc", 0.934, 0.7672, 0.303], ["O", 0.1531, 0.007, 0.7731], ["O", 0.6072, 0.8975, 0.2366], ["Sc", 0.5959, 0.0726, 0.52], ["O", 0.2216, 0.8805, 0.4485], ["Sc", 0.7332, 0.679, 0.6363], ["N", 0.3958, 0.2957, 0.884], ["Sc", 0.6439, 0.3716, 0.544], ["N", 0.6271, 0.2013, 0.5902], ["Sc", 0.66, 0.0513, 0.3757], ["O", 0.9327, 0.6932, 0.4903], ["Sc", 0.9423, 0.6643, 0.7037], ["O", 0.1832, 0.7191, 0.56], ["O", 0.9959, 0.6363, 0.2993], ["O", 0.6652, 0.3774, 0.2607], ["O", 0.8304, 0.7712, 0.7133], ["O", 0.1392, 0.2461, 0.2508], ["O", 0.1272, 0.1823, 0.3637], ["O", 0.5211, 0.6547, 0.4615], ["O", 0.3523, 0.5285, 0.766], ["O", 0.3979, 0.0199, 0.5354], ["O", 0.0941, 0.302, 0.5557], ["N", 0.1179, 0.6095, 0.8153], ["O", 0.9565, 0.3345, 0.6373], ["O", 0.0135, 0.4571, 0.3729], ["Ho", 0.0711, 0.6558, 0.429], ["Sc", 0.7508, 0.9695, 0.6155], ["O", 0.7613, 0.0603, 0.5428], ["Sc", 0.2393, 0.1536, 0.842], ["Sc", 0.81, 0.7631, 0.7966], ["Sc", 0.5165, 0.6923, 0.7392], ["Sc", 0.2321, 0.6328, 0.7396], ["Sc", 0.3423, 0.1184, 0.727], ["O", 0.3535, 0.5367, 0.5667], ["O", 0.1166, 0.4388, 0.7181], ["N", 0.4611, 0.0734, 0.7758], ["Ho", 0.9344, 0.8718, 0.5401], ["N", 0.9195, 0.1985, 0.4247], ["Sc", 0.4863, 0.3188, 0.2827], ["N", 0.7099, 0.7934, 0.5796], ["Sc", 0.1675, 0.4411, 0.6359], ["Ho", 0.2741, 0.0852, 0.4899], ["N", 0.853, 0.4624, 0.7205], ["Sc", 0.8677, 0.3477, 0.4336], ["Sc", 0.5938, 0.3283, 0.4147], ["O", 0.6859, 0.4087, 0.818], ["O", 0.7397, 0.6981, 0.2585], ["O", 0.1429, 0.7575, 0.7142], ["Sc", 0.2857, 0.4597, 0.2505], ["Sc", 0.5941, 0.6041, 0.3219], ["N", 0.9471, 0.7245, 0.6195], ["Sc", 0.4347, 0.1352, 0.606], ["O", 0.9603, 0.9409, 0.256], ["O", 0.8132, 0.506, 0.4043], ["O", 0.602, 0.8727, 0.6736], ["Sc", 0.4434, 0.7389, 0.4073], ["Ho", 0.8797, 0.2875, 0.5574], ["O", 0.3826, 0.9896, 0.6644], ["O", 0.1321, 0.2502, 0.8303], ["Sc", 0.9119, 0.3083, 0.716], ["H", 0.7105, 0.6515, 0.2237], ["H", 0.0864, 0.2132, 0.2174], ["H", 0.9492, 0.9276, 0.2166], ["H", 0.9424, 0.3228, 0.2405], ["H", 0.7551, 0.9348, 0.8003], ["H", 0.1625, 0.5749, 0.8423], ["H", 0.4511, 0.2855, 0.9143], ["H", 0.2107, 0.955, 0.9143]]}, "structure_after_r2scan": {"lattice_angstrom": [[11.424, 0.0, 0.0], [-5.712, 9.894, 0.0], [0.0, 0.0, 24.391]], "sites_fractional": [["W", 0.1331, 0.7233, 0.0645], ["Se", 0.7991, 0.3895, 0.9955], ["Se", 0.8019, 0.3916, 0.133], ["W", 0.3013, 0.0577, 0.0652], ["Se", 0.9677, 0.7244, 0.9954], ["Se", 0.9667, 0.7237, 0.133], ["W", 0.1347, 0.2252, 0.0642], ["Se", 0.8002, 0.8902, 0.9956], ["Se", 0.7985, 0.8895, 0.1319], ["W", 0.2998, 0.5574, 0.0637], ["Se", 0.9671, 0.2234, 0.9955], ["Se", 0.9661, 0.2244, 0.1321], ["W", 0.4693, 0.891, 0.0652], ["Se", 0.1336, 0.5578, 0.9951], ["Se", 0.1328, 0.5563, 0.1325], ["W", 0.466, 0.3895, 0.0643], ["Se", 0.1353, 0.0587, 0.9961], ["Se", 0.1342, 0.0578, 0.1328], ["W", 0.6325, 0.7225, 0.0637], ["Se", 0.3012, 0.3904, 0.9949], ["Se", 0.3005, 0.3925, 0.1325], ["W", 0.7992, 0.057, 0.0642], ["Se", 0.467, 0.7244, 0.9954], ["Se", 0.4668, 0.7223, 0.1328], ["W", 0.6342, 0.2237, 0.0654], ["Se", 0.3021, 0.8903, 0.9975], ["Se", 0.301, 0.8895, 0.1336], ["W", 0.8011, 0.5572, 0.0639], ["Se", 0.4673, 0.2229, 0.997], ["Se", 0.4673, 0.2243, 0.1341], ["W", 0.9674, 0.8906, 0.0641], ["Se", 0.6326, 0.5552, 0.9953], ["Se", 0.6339, 0.5563, 0.1318], ["W", 0.9671, 0.3914, 0.0636], ["Se", 0.6335, 0.0577, 0.996], ["Se", 0.6346, 0.0578, 0.1339], ["N", 0.4199, 0.2822, 0.5632], ["Ho", 0.5112, 0.4311, 0.8166], ["Sc", 0.0428, 0.2878, 0.3522], ["O", 0.6183, 0.4582, 0.4791], ["Sc", 0.4384, 0.8081, 0.2854], ["Sc", 0.4438, 0.4546, 0.5091], ["Sc", 0.7701, 0.6369, 0.4403], ["Sc", 0.6573, 0.229, 0.7818], ["Ho", 0.306, 0.9689, 0.3663], ["Sc", 0.2174, 0.3309, 0.7521], ["O", 0.4701, 0.4676, 0.2563], ["O", 0.0004, 0.1742, 0.7403], ["O", 0.8051, 0.0107, 0.3396], ["O", 0.2803, 0.6214, 0.2539], ["O", 0.1572, 0.9922, 0.568], ["O", 0.0708, 0.0401, 0.474], ["O", 0.9523, 0.6905, 0.7978], ["N", 0.5326, 0.406, 0.3579], ["Sc", 0.0759, 0.2133, 0.4796], ["O", 0.5403, 0.595, 0.6677], ["O", 0.6249, 0.6535, 0.8028], ["O", 0.3012, 0.6321, 0.6576], ["O", 0.9537, 0.0286, 0.6322], ["O", 0.2534, 0.4218, 0.3376], ["Ho", 0.177, 0.824, 0.8071], ["O", 0.3504, 0.2626, 0.7718], ["O", 0.7021, 0.261, 0.4843], ["N", 0.81, 0.8256, 0.4644], ["O", 0.2776, 0.6615, 0.4565], ["Sc", 0.1511, 0.1456, 0.6101], ["O", 0.7936, 0.7203, 0.3587], ["N", 0.5578, 0.9192, 0.4472], ["O", 0.659, 0.4766, 0.6168], ["Sc", 0.654, 0.8281, 0.5023], ["Ho", 0.9291, 0.9648, 0.3995], ["Ho", 0.8166, 0.4104, 0.3165], ["Sc", 0.1376, 0.0789, 0.2933], ["N", 0.0201, 0.4657, 0.4976], ["O", 0.2057, 0.9576, 0.8788], ["O", 0.8374, 0.4351, 0.5821], ["Sc", 0.9482, 0.1581, 0.8194], ["N", 0.8659, 0.9509, 0.8109], ["Sc", 0.3452, 0.8291, 0.5084], ["O", 0.707, 0.2385, 0.3742], ["Sc", 0.2145, 0.4986, 0.5044], ["Sc", 0.4734, 0.7043, 0.6152], ["O", 0.7073, 0.17, 0.7093], ["N", 0.5406, 0.739, 0.3319], ["O", 0.5063, 0.2639, 0.6782], ["Sc", 0.9883, 0.6055, 0.5557], ["Sc", 0.7225, 0.8727, 0.2806], ["O", 0.4848, 0.9731, 0.3336], ["O", 0.4265, 0.7851, 0.7573], ["Sc", 0.5199, 0.9676, 0.7162], ["O", 0.2535, 0.3181, 0.6628], ["Sc", 0.1285, 0.5855, 0.3056], ["O", 0.3956, 0.1712, 0.4177], ["O", 0.8594, 0.2761, 0.8077], ["Sc", 0.9041, 0.4887, 0.8069], ["O", 0.3251, 0.1279, 0.299], ["Sc", 0.7205, 0.3421, 0.6566], ["O", 0.1887, 0.0483, 0.6708], ["Sc", 0.4605, 0.3943, 0.6396], ["Sc", 0.3233, 0.3117, 0.3857], ["Ho", 0.9993, 0.9881, 0.7186], ["N", 0.2731, 0.3626, 0.4605], ["O", 0.0765, 0.9085, 0.3425], ["O", 0.5047, 0.8448, 0.557], ["Ho", 0.1846, 0.8565, 0.6296], ["O", 0.9733, 0.3568, 0.281], ["O", 0.2346, 0.7451, 0.3508], ["Sc", 0.9259, 0.7564, 0.2994], ["O", 0.1578, 0.9973, 0.7763], ["O", 0.5979, 0.8942, 0.2379], ["Sc", 0.6093, 0.0668, 0.5213], ["O", 0.2336, 0.8824, 0.4502], ["Sc", 0.7446, 0.6738, 0.6381], ["N", 0.4049, 0.2942, 0.8858], ["Sc", 0.6542, 0.3669, 0.5451], ["N", 0.6429, 0.1938, 0.5917], ["Sc", 0.6568, 0.0389, 0.3768], ["O", 0.9431, 0.6873, 0.4912], ["Sc", 0.9515, 0.6585, 0.7063], ["O", 0.1932, 0.7275, 0.5615], ["O", 0.9739, 0.6169, 0.289], ["O", 0.6681, 0.3513, 0.2572], ["O", 0.8384, 0.7638, 0.7164], ["O", 0.144, 0.245, 0.2494], ["O", 0.1251, 0.1619, 0.3623], ["O", 0.5202, 0.6432, 0.4661], ["O", 0.3673, 0.5162, 0.7672], ["O", 0.4106, 0.0196, 0.5353], ["O", 0.0984, 0.2846, 0.5583], ["N", 0.1248, 0.6015, 0.8165], ["O", 0.9666, 0.3319, 0.6386], ["O", 0.0288, 0.4644, 0.373], ["Ho", 0.0874, 0.6554, 0.4299], ["Sc", 0.7569, 0.962, 0.6164], ["O", 0.776, 0.0552, 0.5428], ["Sc", 0.2457, 0.1453, 0.8428], ["Sc", 0.8182, 0.7539, 0.7998], ["Sc", 0.5262, 0.6856, 0.74], ["Sc", 0.2394, 0.6285, 0.7397], ["Sc", 0.3477, 0.1065, 0.7283], ["O", 0.3544, 0.5253, 0.5674], ["O", 0.1275, 0.4321, 0.7194], ["N", 0.4699, 0.0667, 0.7771], ["Ho", 0.9414, 0.8599, 0.5376], ["N", 0.937, 0.202, 0.4239], ["Sc", 0.4937, 0.3096, 0.2797], ["N", 0.7223, 0.7872, 0.5797], ["Sc", 0.1784, 0.4348, 0.6363], ["Ho", 0.2803, 0.0807, 0.4934], ["N", 0.8611, 0.455, 0.7228], ["Sc", 0.8791, 0.3468, 0.4349], ["Sc", 0.6014, 0.3193, 0.416], ["O", 0.6875, 0.4039, 0.8178], ["O", 0.7324, 0.6899, 0.2567], ["O", 0.1523, 0.7532, 0.716], ["Sc", 0.2946, 0.4538, 0.2594], ["Sc", 0.5935, 0.5923, 0.3223], ["N", 0.955, 0.7177, 0.6213], ["Sc", 0.4512, 0.1294, 0.6076], ["O", 0.9516, 0.9344, 0.2542], ["O", 0.8243, 0.4985, 0.4044], ["O", 0.608, 0.8628, 0.6741], ["Sc", 0.4538, 0.7267, 0.4112], ["Ho", 0.8901, 0.2819, 0.5591], ["O", 0.3892, 0.9823, 0.6662], ["O", 0.1404, 0.2426, 0.833], ["Sc", 0.9226, 0.3012, 0.7174], ["H", 0.6921, 0.6361, 0.2241], ["H", 0.0895, 0.2182, 0.2165], ["H", 0.9387, 0.9243, 0.2149], ["H", 0.9567, 0.3148, 0.2455], ["H", 0.7648, 0.9231, 0.8135], ["H", 0.1671, 0.5585, 0.8404], ["H", 0.4794, 0.2742, 0.8974], ["H", 0.2455, 0.957, 0.9134]]}, "definitions": "The barrier for holes is the channel's valence edge less the insulator's, and that for electrons is the insulator's conduction edge less the channel's. By our own rule, the glass's valence edge passes over one filled level for every 20 anions, which in oxides usually puts it 0.2 to 0.7 eV under the highest, and with nitrogen can put it further. Its conduction edge passes over up to as many empty levels that are spread over fewer than ten atoms.", "run_times": ["r²SCAN and HSE06 on the channel in our DFT code, 2 runs (3 to 12 atoms): 24 to 45 s each on 16 vCPUs (AMD EPYC, Intel Xeon).", "melt, quench and vibrations of the glass with PET-MAD, 6 runs (106 atoms): 2,029 to 2,406 s each on 4 vCPUs (AMD EPYC).", "r²SCAN relaxation of the glass in our DFT code, 6 runs (106 atoms): 216 to 1,196 s each on 16 vCPUs (AMD EPYC, Intel Xeon).", "levels of the glass in our DFT code, once with HSE06 and twice with dielectric-dependent PBE0, 6 runs (106 atoms): 260 to 444 s each on 16 vCPUs (AMD EPYC).", "melt and quench of the film with PET-MAD, 16 runs (139 atoms): 805 to 3,148 s each on 4 vCPUs (AMD EPYC, Intel Xeon).", "relaxation of the sheet on the film with PET-MAD and D3, 16 runs (175 atoms): 411 to 931 s each on 4 vCPUs (AMD EPYC).", "r²SCAN+rVV10 relaxation of the stack in our DFT code, 16 runs (175 atoms): 119 to 485 s each on 16 vCPUs (AMD EPYC, Intel Xeon)."]}